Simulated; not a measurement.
{"formula": "RbTlCuCl5", "space_group": "C2/c", "property": "Bader charges", "method": {"name": "r²SCAN+U+rVV10 (U = 3 eV on Cu), with Bader's analysis of the density", "program": "our DFT code", "known_error": "In our tests on over 100 crystals, our DFT code's and VASP's mean charges of an element differed by 0.01 e in the median, and by about 0.3 e at most, in perchlorates, where our DFT code's match a calculation with all the electrons."}, "notes": ["Sites are numbered by element in the order of the structure's list, and are given only where an element's atoms differ by 0.05 e or more.", "A Bader charge is not an oxidation state: in a salt it's usually smaller, and in an alloy it also counts how the atoms share the space.", "Our own script averages the atoms' charges, and gives any maximum of the density on a bond between two like atoms of a non-metal or metalloid to those atoms.", "The values leave out spin–orbit coupling."], "structure": {"cell": {"a": 8.564, "b": 11.553, "c": 9.706, "beta": 111.96}, "sites": [["Rb", "4e", 0, 0.3567, 0.25], ["Tl", "4a", 0, 0, 0], ["Cu", "4e", 0, 0.694, 0.25], ["Cl", "4e", 0, 0.0814, 0.25], ["Cl", "8f", 0.1093, 0.2075, 0.6033], ["Cl", "8f", 0.1917, 0.4212, 0.9364]], "relaxed_in": "r²SCAN+U+rVV10 (U = 3 eV on Cu)", "starting_structure": "a calculated one from the Alexandria database"}, "values": {"mean_charges_e": {"Rb": 0.88, "Tl": 1.34, "Cu": 0.71, "Cl": -0.58}, "charges_of_unlike_sites_e": {"Cl1": -0.54, "Cl2": -0.59, "Cl3": -0.6}, "mean_basin_volumes_Å3": {"Rb": 28.1, "Tl": 18.4, "Cu": 15.0, "Cl": 31.8}}, "ground_state": {"method": "r²SCAN+U+rVV10", "program": "our DFT code", "energy_above_hull_meV_per_atom": 49, "magnetic_order": "none"}, "notes_on_the_results": {"notes": ["The remaining notes are on the crystal's structure and ground state.", "r²SCAN+U+rVV10 puts Cu's and Ag's filled d levels too high, so such a compound's gap is typically 1 to 2 eV too narrow, and can close."]}, "run_times": {"this_property": ["Our DFT code, r²SCAN+U+rVV10 single point with Bader charges (16 atoms, 100 k-points): 23 s on 16 vCPUs (Intel Xeon)."]}}